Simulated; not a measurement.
{"material": "amorphous Si₅₂Sr₁₇Al₁₆Y₁₅ oxynitride with 7% N", "family": "silicate glasses and oxynitrides", "design": {"base": "Si", "second": "Al", "second_percent": 16, "third": "Sr", "third_percent": 17, "fourth": "Y", "fourth_percent": 15, "nitrogen": 7}, "nominal_atomic_percent": {"Al": 6.11, "N": 4.33, "O": 57.48, "Si": 19.86, "Sr": 6.49, "Y": 5.73}, "method": "One cell of this glass, which learned potentials quenched from the melt and DFT then relaxed. One cell's values scatter about the glass's. Springs kept the hot anions from pairing. So fast a quench leaves more disorder than a real glass has, and the composition may really crystallise or unmix. VASP then calculated the cells in r²SCAN+rVV10 at one k-point, without spin. A cell counts as relaxed if no force is over 0.15 eV/Å. A learned potential proposes how the ions follow a strain or a field, and directions in which it slides are pinned. That can leave one cell's modulus a fifth too high. The moduli are Voigt's averages, an upper bound. Neighbours are counted within 1.32 times the cation's usual distance to its three nearest anions, and their means are over the cations. The mean bond length averages each kind of bond's median. The formation energy is from the elements' crystals and molecules, whose runs had their own cutoff and k-meshes, with no correction. The electrons' responses are plain r²SCAN's. The spectrum is of independent electrons on a finer mesh, with the empty bands raised by HSE06's shift. Tauc's line is fitted where α is 30,000 to 200,000 per cm, and no gap is given where it ends well below the cells' lowest transitions. The index is at 633 nm, from ε∞ in a finite field, with that spectrum's dispersion.", "check_against_measurements": {"summary": "Against measurements on dense films and bulk glasses of oxides and oxynitrides, this method's mean error, and its root-mean-square error in a change, were: density 1% low and 5% (45 cases); Young's modulus 18% low and 21% (29 cases); index 1% high and 3% (34 cases); dielectric constant κ 3% low and 37% (76 cases); Tauc gap 13% low and 23% (31 cases, and 1 with no value). Over amorphous materials of all sorts, they were 1% high and 2% for 50 bond lengths, and 1% high and 13% for 53 coordination numbers. No formation energy or thermal conductivity was compared.", "properties": {"density": {"bar": "met", "least_change_taken_as_resolved": "12%"}, "Young's modulus": {"bar": "missed, with an error in a change of 21% (23% among films), against a bar of 11% and 64% for predicting no change", "least_change_taken_as_resolved": "26%"}, "refractive index": {"bar": "missed, with an error in a change of 4.1% among films, against a bar of 3.5% and 19% for predicting no change", "least_change_taken_as_resolved": "7%"}, "dielectric constant κ": {"bar": "missed, with an error in a change of 37% (45% among films), against a bar of 15% and 90% for predicting no change", "least_change_taken_as_resolved": "45%"}, "Tauc gap": {"bar": "missed, with an error in a change of 23%, against a bar of 9% and 39% for predicting no change", "least_change_taken_as_resolved": "26%"}, "mean bond length": {"bar": "missed, with an error in a change of 2.7% among films, against a bar of 2% and 22% for predicting no change", "least_change_taken_as_resolved": "4%"}, "mean coordination number": {"bar": "missed, with an error in a change of 13% (15% among films), against a bar of 10% and 69% for predicting no change", "least_change_taken_as_resolved": "17%"}}}, "atoms_in_the_cell": {"Al": 6, "N": 5, "O": 57, "Si": 21, "Sr": 6, "Y": 5}, "density_g_per_cm3": 3.445, "youngs_modulus_gpa": 83.843, "mean_coordination": 4.868, "mean_bond_length_angstrom": 2.015, "formation_energy_ev_per_atom": -3.03, "static_dielectric_constant": 8.624, "refractive_index": 1.695, "tauc_gap_ev": 5.588, "bulk_modulus_gpa": 69.999, "shear_modulus_gpa": 32.238, "electronic_dielectric_constant": 2.822, "hse06_gap_between_levels_at_gamma_ev": 5.16, "failures": [], "structure_from_the_learned_potential": {"cubic_cell_side_angstrom": 10.941, "positions_angstrom": {"Al": [[0.61, 1.261, 6.617], [10.032, 5.339, 7.338], [2.711, 7.161, 1.901], [5.728, 4.041, 0.562], [8.018, 7.787, 10.414], [4.885, 3.879, 8.817]], "N": [[4.354, 4.929, 10.58], [2.003, 0.423, 5.651], [1.499, 1.56, 8.338], [2.761, 5.902, 6.097], [1.771, 3.6, 10.534]], "O": [[10.028, 7.128, 7.1], [1.945, 6.108, 0.652], [8.41, 9.288, 3.263], [6.436, 5.42, 6.186], [3.398, 3.957, 7.689], [2.306, 5.833, 9.022], [10.853, 9.419, 2.465], [2.284, 9.827, 7.841], [8.638, 4.566, 3.261], [4.162, 9.901, 6.041], [8.568, 1.229, 7.336], [6.631, 10.573, 7.797], [4.049, 0.325, 0.629], [7.583, 2.316, 2.452], [0.827, 10.248, 9.996], [5.815, 3.13, 7.485], [10.875, 10.746, 7.433], [8.867, 6.2, 10.214], [4.12, 7.796, 4.573], [9.289, 4.762, 5.824], [6.426, 0.784, 10.268], [5.514, 5.761, 8.57], [5.347, 2.462, 1.188], [9.088, 10.907, 1.128], [6.932, 9.258, 10.184], [8.967, 8.226, 0.943], [6.913, 4.088, 10.187], [6.473, 6.852, 10.861], [0.68, 4.658, 7.455], [4.469, 6.912, 1.789], [6.552, 3.326, 4.505], [1.998, 6.876, 3.471], [2.152, 2.748, 4.34], [4.582, 10.17, 9.314], [6.444, 8.924, 4.972], [1.886, 8.503, 5.565], [8.647, 9.455, 6.628], [2.661, 8.747, 1.178], [10.72, 1.762, 10.438], [4.379, 1.922, 5.253], [3.525, 0.59, 3.294], [9.208, 8.62, 9.157], [4.161, 7.651, 10.001], [4.648, 5.327, 3.838], [4.467, 2.35, 9.687], [7.555, 7.252, 7.836], [9.949, 6.663, 3.914], [9.287, 3.959, 0.287], [7.128, 0.553, 5.298], [5.952, 9.829, 2.544], [8.895, 4.381, 8.402], [6.359, 4.788, 2.097], [6.681, 7.211, 3.068], [0.127, 4.321, 3.856], [5.215, 7.736, 6.978], [0.193, 1.891, 2.795], [10.735, 2.231, 5.452]], "Si": [[0.534, 2.769, 4.101], [7.776, 10.929, 6.655], [2.525, 9.854, 6.206], [6.232, 6.52, 7.291], [1.027, 2.449, 9.72], [6.864, 8.802, 3.394], [4.998, 1.429, 10.911], [8.465, 4.641, 10.01], [5.028, 8.579, 5.637], [2.661, 7.08, 4.932], [1.135, 10.807, 8.553], [5.474, 6.153, 2.791], [6.138, 10.363, 9.334], [8.898, 8.154, 7.663], [7.266, 3.739, 3.128], [2.997, 1.357, 4.585], [9.368, 9.5, 1.878], [2.58, 5.027, 10.494], [5.138, 6.423, 10.086], [2.237, 5.133, 7.492], [9.748, 5.163, 4.326]], "Sr": [[10.237, 6.077, 1.419], [1.714, 10.939, 1.54], [10.44, 8.753, 4.78], [4.195, 1.105, 7.629], [1.894, 8.106, 9.763], [9.186, 0.04, 9.586]], "Y": [[7.723, 3.182, 6.598], [5.807, 1.055, 3.544], [4.756, 9.151, 0.623], [9.527, 2.093, 1.39], [4.579, 4.209, 5.63]]}}, "structure_relaxed_by_dft": {"cubic_cell_side_angstrom": 10.923, "positions_angstrom": {"Al": [[0.583, 1.259, 6.598], [10.016, 5.311, 7.337], [2.707, 7.148, 1.902], [5.714, 4.021, 0.561], [8.011, 7.77, 10.391], [4.899, 3.878, 8.805]], "N": [[4.343, 4.917, 10.57], [1.986, 0.427, 5.631], [1.478, 1.575, 8.31], [2.749, 5.881, 6.092], [1.755, 3.592, 10.524]], "O": [[10.026, 7.102, 7.095], [1.94, 6.108, 0.651], [8.408, 9.274, 3.26], [6.409, 5.418, 6.16], [3.404, 3.946, 7.688], [2.303, 5.828, 9.012], [10.851, 9.391, 2.457], [2.283, 9.824, 7.832], [8.624, 4.554, 3.256], [4.157, 9.901, 6.024], [8.571, 1.226, 7.311], [6.631, 10.555, 7.773], [4.047, 0.313, 0.634], [7.574, 2.303, 2.441], [0.834, 10.265, 9.998], [5.814, 3.117, 7.468], [10.857, 10.709, 7.413], [8.859, 6.191, 10.172], [4.124, 7.773, 4.577], [9.272, 4.757, 5.818], [6.421, 0.768, 10.253], [5.507, 5.745, 8.56], [5.34, 2.446, 1.204], [9.085, 10.891, 1.124], [6.921, 9.228, 10.147], [8.949, 8.208, 0.94], [6.895, 4.076, 10.167], [6.472, 6.838, 10.847], [0.679, 4.619, 7.467], [4.466, 6.906, 1.784], [6.533, 3.318, 4.492], [1.992, 6.868, 3.468], [2.161, 2.762, 4.343], [4.56, 10.168, 9.285], [6.446, 8.899, 4.982], [1.891, 8.483, 5.567], [8.636, 9.43, 6.61], [2.658, 8.733, 1.179], [10.633, 1.805, 10.361], [4.377, 1.906, 5.251], [3.519, 0.585, 3.285], [9.2, 8.605, 9.144], [4.158, 7.644, 9.985], [4.616, 5.308, 3.823], [4.479, 2.355, 9.683], [7.545, 7.234, 7.816], [9.904, 6.676, 3.905], [9.259, 3.973, 0.313], [7.132, 0.548, 5.265], [5.945, 9.795, 2.546], [8.881, 4.344, 8.391], [6.345, 4.776, 2.092], [6.68, 7.183, 3.08], [0.132, 4.342, 3.843], [5.196, 7.735, 6.988], [0.206, 1.894, 2.79], [10.707, 2.25, 5.437]], "Si": [[0.543, 2.789, 4.091], [7.772, 10.906, 6.627], [2.519, 9.849, 6.196], [6.214, 6.51, 7.277], [0.991, 2.473, 9.674], [6.866, 8.777, 3.404], [4.997, 1.417, 10.899], [8.45, 4.629, 9.991], [5.022, 8.573, 5.641], [2.66, 7.063, 4.931], [1.128, 10.804, 8.542], [5.464, 6.138, 2.791], [6.122, 10.335, 9.304], [8.893, 8.132, 7.648], [7.254, 3.728, 3.117], [2.989, 1.355, 4.579], [9.361, 9.479, 1.874], [2.572, 5.015, 10.48], [5.131, 6.41, 10.079], [2.234, 5.113, 7.49], [9.724, 5.172, 4.32]], "Sr": [[10.233, 6.078, 1.42], [1.72, 10.92, 1.557], [10.438, 8.753, 4.775], [4.171, 1.122, 7.622], [1.884, 8.102, 9.765], [9.145, 0.042, 9.563]], "Y": [[7.713, 3.16, 6.563], [5.792, 1.044, 3.519], [4.754, 9.132, 0.632], [9.518, 2.098, 1.385], [4.561, 4.187, 5.616]]}}, "run_times": ["melt and quench on the learned potential PET-MAD-S 1.6 (with VASP's single points, to correct its pressure), 6 runs (97 to 102 atoms): 6,257 to 7,250 s each on 4 vCPUs (AMD EPYC).", "r²SCAN+rVV10 relaxation in VASP, 6 runs (97 to 102 atoms): 404 to 1,417 s each on 16 vCPUs (AMD EPYC, Intel Xeon).", "r²SCAN response to a field in VASP, 4 runs (100 to 102 atoms): 1,062 to 1,861 s each on 16 vCPUs (AMD EPYC, Intel Xeon).", "r²SCAN+rVV10 force constants in VASP, 4 runs (100 to 102 atoms): 650 to 785 s each on 16 vCPUs (AMD EPYC).", "r²SCAN+rVV10 elastic constants in VASP, 6 runs (97 to 102 atoms): 759 to 1,596 s each on 16 vCPUs (AMD EPYC, Intel Xeon).", "HSE06 levels in VASP, 4 runs (100 to 102 atoms): 195 to 264 s each on 16 vCPUs (AMD EPYC, Intel Xeon).", "r²SCAN optical spectrum in VASP, 4 runs (100 to 102 atoms): 510 to 1,736 s each on 16 vCPUs (AMD EPYC, Intel Xeon)."]}